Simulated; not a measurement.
{"material": "TiAl₂ on Si(110)", "family": "metallic compounds on silicon and germanium", "design": {"semiconductor": "Si", "face": "(110)", "contact": "TiAl2"}, "name": "TiAl₂ on Si(110)", "semiconductor": "Si", "semiconductor_face": "(110)", "contact": "TiAl2", "contact_structure": "relaxed from COD 1528043", "contact_space_group": "Cmmm", "spin": "none, so any magnetic order is left out", "terminating_element": null, "segregated_element": null, "method": "Periodic cells of alternating semiconductor and contact, each with two interfaces and its own orientation of the contact, which takes the strain. The learned potential PET-MAD chose each cell's endings and arrangement. Our DFT code then relaxed all but the semiconductor's middle in r²SCAN (PAW, 480 eV). A barrier joins r²SCAN's Fermi level to the bulk's HSE06 band edges through the electrostatic potential in that middle, with spin–orbit coupling in the valence edge. It and the interface energy are means of the cell's two interfaces. The interface energy is against the bulk semiconductor and the strained contact, whose strain energy is the learned potential's, at the chemical potentials given, which are in the middle of any range that is left free, and against the pure element for any added atoms. That with no reservoir has each cell at the potentials that favour it least, of those that the two crystals allow. A relaxation has settled once its forces are under 0.12 eV/Å and the next step promises under 0.03 eV, or once they are under 0.35 eV/Å and two steps have gained under 0.03 eV.", "check_against_measurements": {"summary": "This method failed its comparison with measurements on such contacts. Against published barriers of 12 compound contacts on Si and Ge, half of them sputtered nitrides and most with one reading, it was 0.30 eV off (root mean square). The difference between two contacts was 0.36 eV off, which is worse than the 0.26 eV of predicting none, and had the right sign in only 7 of 18 pairs that differ by 0.2 eV or more. Three of the nitrides, including the worst miss, had an amorphous layer at the interface, which the calculation lacks, but it fails without them too. SiGe and interface energies are unchecked. So these values are this method's, and aren't known to be a real contact's.", "properties": {}}, "notes": ["every interface is clean and at 0 K; the search lets the outer 3 to 4 Å of each crystal mix, which for a reactive metal can take up most or all of the contact, as that may be only 11 Å thick", "the search is short and can miss the lowest arrangement, and the barriers have no image lowering or band bending", "the k-mesh is shifted to leave out the zone's centre, so states at a band's very edge aren't sampled; a negative barrier means that the Fermi level lies in the band, and its size is rough", "VASP supplied the band edges' small steps from the k-mesh to the true extrema, and the spin–orbit shift"], "caution": "Some of these results are doubtful; see the notes after them.", "electron_barrier_eV": 0.32, "hole_barrier_eV": 0.8, "hse06_band_gap_eV": 1.12, "interface_energy_J_per_m2": 0.89, "interface_energy_with_no_reservoir_J_per_m2": 1.42, "values_are": "means over the cells", "cells_without_a_result": 0, "barrier_standard_error_eV": 0.1, "barrier_standard_error_is": "from the 0.14 eV by which such a contact's cells usually scatter", "chemical_potentials_against_the_elements_eV": {"Si": 0.0, "Ti": -0.71, "Al": -0.36}, "cells": [{"contact_face": "(010)", "contact_strains_percent": [3.4, -2.8], "area_angstrom2": 62.8, "formula": "Al36Si78Ti24", "electron_barrier_eV": 0.23, "hole_barrier_eV": 0.88, "interface_energy_J_per_m2": 0.79, "rough_electron_barriers_at_the_semiconductors_upper_and_lower_faces_from_the_field_in_its_middle_eV": [0.14, 0.33], "k_mesh": [6, 2, 1], "largest_force_eV_per_angstrom": 0.084, "relaxation_settled": true, "thickest_mixed_layer_angstrom": 0.4, "contact_atoms": 60, "contact_atoms_over_3.6_angstrom_from_the_semiconductors": 40, "structure_from_the_learned_potential": {"lattice_angstrom": [[0.0, 5.44, 0.0], [-11.539, 0.0, 0.0], [-2.397, -2.74, 39.293]], "species": ["Ti", "Ti", "Ti", "Ti", "Al", "Al", "Al", "Al", "Al", "Al", "Ti", "Al", "Al", "Ti", "Ti", "Ti", "Si", "Si", "Si", "Si", "Si", "Si", "Ti", "Ti", "Si", "Si", "Si", "Si", "Si", "Si", "Si", "Si", "Si", "Si", "Si", "Si", "Si", "Si", "Si", "Si", "Si", "Si", "Si", "Si", "Si", "Si", "Si", "Si", "Si", "Si", "Si", "Si", "Si", "Si", "Si", "Si", "Si", "Si", "Si", "Si", "Si", "Si", "Si", "Si", "Si", "Si", "Si", "Si", "Si", "Si", "Si", "Si", "Si", "Si", "Si", "Si", "Si", "Si", "Si", "Si", "Si", "Si", "Si", "Si", "Si", "Si", "Si", "Si", "Si", "Si", "Ti", "Ti", "Si", "Si", "Si", "Si", "Si", "Si", "Al", "Al", "Al", "Al", "Ti", "Ti", "Ti", "Ti", "Al", "Al", "Al", "Al", "Al", "Al", "Al", "Al", "Ti", "Ti", "Ti", "Ti", "Al", "Al", "Al", "Al", "Al", "Al", "Al", "Al", "Ti", "Ti", "Ti", "Ti", "Al", "Al", "Al", "Al", "Al", "Al", "Al", "Al"], "cartesian_positions_angstrom": [[-0.49, 4.79, -15.834], [-9.108, 2.027, -15.833], [-6.25, 4.758, -15.837], [-3.346, 2.058, -15.837], [-6.265, 2.045, -15.662], [-3.332, 4.774, -15.661], [-9.116, 4.773, -15.658], [-0.482, 2.046, -15.657], [-10.569, 3.409, -13.96], [-4.797, 3.408, -13.808], [-4.799, 0.688, -13.72], [-7.667, 0.64, -13.736], [-1.93, 0.74, -13.731], [-7.77, 3.35, -13.579], [-1.825, 3.468, -13.576], [-10.57, 0.689, -13.455], [-6.153, 2.106, -11.992], [-3.446, 4.718, -11.993], [-8.964, 4.72, -11.803], [-0.641, 2.098, -11.794], [-11.485, 4.441, -11.626], [-9.656, 2.378, -11.624], [-6.091, 4.801, -11.58], [-3.512, 2.018, -11.572], [-3.833, 5.416, -9.744], [-5.761, 1.398, -9.743], [-1.831, 1.428, -9.65], [-7.764, 5.388, -9.655], [-9.604, 1.385, -9.499], [0.007, 5.428, -9.499], [-5.769, 2.719, -7.758], [-3.834, 4.097, -7.757], [-1.915, 2.738, -7.697], [-7.688, 4.078, -7.699], [-9.608, 2.746, -7.62], [0.005, 4.068, -7.621], [-1.936, 1.367, -5.776], [-9.602, 1.348, -5.744], [-5.758, 1.374, -5.798], [-0.007, 0.02, -5.74], [-7.672, 0.002, -5.773], [-3.851, -0.004, -5.793], [0.0, 4.08, -3.846], [-7.693, 4.08, -3.846], [-3.846, 4.08, -3.846], [-9.616, 2.72, -3.846], [-5.77, 2.72, -3.846], [-1.923, 2.72, -3.846], [-9.616, 1.36, -1.923], [-5.77, 1.36, -1.923], [-1.923, 1.36, -1.923], [-7.693, 0.0, -1.923], [-3.846, 0.0, -1.923], [0.0, 0.0, -1.923], [-7.693, 4.08, 0.0], [-3.846, 4.08, 0.0], [0.0, 4.08, 0.0], [-5.77, 2.72, 0.0], [-1.923, 2.72, 0.0], [-9.616, 2.72, 0.0], [-5.77, 1.36, 1.923], [-1.923, 1.36, 1.923], [-9.616, 1.36, 1.923], [-3.846, 0.0, 1.923], [0.0, 0.0, 1.923], [-7.693, 0.0, 1.923], [-3.846, 4.08, 3.846], [0.0, 4.08, 3.846], [-7.693, 4.08, 3.846], [-1.923, 2.72, 3.846], [-9.616, 2.72, 3.846], [-5.77, 2.72, 3.846], [-1.925, 1.363, 5.773], [-9.62, 1.364, 5.77], [-5.773, 1.344, 5.765], [-0.004, 0.015, 5.763], [-7.696, -0.004, 5.772], [-3.85, -0.005, 5.77], [-3.856, 4.038, 7.671], [-9.625, 2.755, 7.672], [-7.695, 4.051, 7.683], [-1.926, 2.744, 7.685], [-0.008, 4.112, 7.696], [-5.779, 2.68, 7.702], [-9.554, 1.437, 9.593], [-3.788, 5.343, 9.598], [-11.53, 0.057, 9.618], [-7.742, 5.348, 9.632], [-5.762, 1.287, 9.619], [-1.976, 1.432, 9.627], [-11.541, 2.001, 11.44], [-5.77, 4.794, 11.454], [-8.889, 2.152, 11.766], [-3.111, 4.628, 11.768], [-2.753, 2.134, 11.786], [-8.535, 4.645, 11.79], [-11.446, 4.712, 11.829], [-5.692, 2.074, 11.835], [-1.401, 0.68, 13.464], [-7.179, 0.668, 13.466], [-4.373, 3.411, 13.581], [-10.143, 3.37, 13.586], [-4.253, 0.682, 13.588], [-1.45, 3.405, 13.595], [-7.233, 3.38, 13.596], [-10.029, 0.659, 13.589], [-2.861, 2.026, 15.543], [-5.761, 2.029, 15.552], [-2.862, 4.751, 15.549], [-11.532, 4.755, 15.55], [-8.631, 2.03, 15.548], [-8.633, 4.755, 15.553], [-5.761, 4.757, 15.556], [-11.528, 2.027, 15.565], [-7.205, 3.388, 17.431], [-4.302, 0.671, 17.427], [-1.439, 3.39, 17.431], [-10.073, 0.665, 17.428], [-7.196, 0.668, 17.625], [-4.314, 3.393, 17.615], [-1.426, 0.671, 17.624], [-10.086, 3.387, 17.617], [-5.754, 2.032, 19.485], [-2.871, 4.752, 19.488], [-11.526, 2.029, 19.486], [-8.641, 4.748, 19.488], [-8.641, 2.029, 19.68], [-5.754, 4.751, 19.681], [-2.869, 2.032, 19.682], [-11.528, 4.748, 19.682], [-7.197, 0.671, 21.564], [-4.312, 3.398, 21.56], [-1.427, 0.671, 21.573], [-10.082, 3.385, 21.559], [-10.082, 0.661, 21.564], [-7.197, 3.39, 21.57], [-4.312, 0.679, 21.564], [-1.427, 3.39, 21.572]]}, "structure_relaxed_in_r2scan": {"lattice_angstrom": [[0.0, 5.44, 0.0], [-11.539, 0.0, 0.0], [-2.404, -2.735, 39.307]], "species": ["Ti", "Ti", "Ti", "Ti", "Al", "Al", "Al", "Al", "Al", "Al", "Ti", "Al", "Al", "Ti", "Ti", "Ti", "Si", "Si", "Si", "Si", "Si", "Si", "Ti", "Ti", "Si", "Si", "Si", "Si", "Si", "Si", "Si", "Si", "Si", "Si", "Si", "Si", "Si", "Si", "Si", "Si", "Si", "Si", "Si", "Si", "Si", "Si", "Si", "Si", "Si", "Si", "Si", "Si", "Si", "Si", "Si", "Si", "Si", "Si", "Si", "Si", "Si", "Si", "Si", "Si", "Si", "Si", "Si", "Si", "Si", "Si", "Si", "Si", "Si", "Si", "Si", "Si", "Si", "Si", "Si", "Si", "Si", "Si", "Si", "Si", "Si", "Si", "Si", "Si", "Si", "Si", "Ti", "Ti", "Si", "Si", "Si", "Si", "Si", "Si", "Al", "Al", "Al", "Al", "Ti", "Ti", "Ti", "Ti", "Al", "Al", "Al", "Al", "Al", "Al", "Al", "Al", "Ti", "Ti", "Ti", "Ti", "Al", "Al", "Al", "Al", "Al", "Al", "Al", "Al", "Ti", "Ti", "Ti", "Ti", "Al", "Al", "Al", "Al", "Al", "Al", "Al", "Al"], "cartesian_positions_angstrom": [[-0.49, 4.789, -15.861], [-9.113, 2.024, -15.862], [-6.252, 4.759, -15.839], [-3.352, 2.058, -15.838], [-6.27, 2.041, -15.661], [-3.334, 4.777, -15.662], [-9.122, 4.768, -15.653], [-0.482, 2.046, -15.654], [-10.57, 3.406, -13.949], [-4.801, 3.408, -13.795], [-4.802, 0.689, -13.72], [-7.667, 0.637, -13.717], [-1.938, 0.739, -13.716], [-7.775, 3.342, -13.562], [-1.828, 3.473, -13.56], [-10.573, 0.687, -13.417], [-6.175, 2.108, -11.994], [-3.43, 4.708, -11.995], [-8.946, 4.74, -11.804], [-0.661, 2.073, -11.802], [-11.502, 4.418, -11.643], [-9.641, 2.395, -11.644], [-6.048, 4.802, -11.573], [-3.559, 2.012, -11.57], [-3.819, 5.404, -9.757], [-5.786, 1.405, -9.757], [-1.816, 1.453, -9.654], [-7.791, 5.358, -9.655], [-9.603, 1.389, -9.516], [-0.003, 5.422, -9.515], [-5.77, 2.709, -7.763], [-3.84, 4.097, -7.764], [-1.914, 2.746, -7.696], [-7.696, 4.06, -7.698], [-9.617, 2.732, -7.622], [0.008, 4.075, -7.622], [-1.939, 1.369, -5.777], [-9.604, 1.343, -5.744], [-5.76, 1.37, -5.798], [-0.008, 0.021, -5.743], [-7.673, -0.007, -5.777], [-3.852, -0.007, -5.797], [0.0, 4.08, -3.846], [-7.693, 4.08, -3.846], [-3.846, 4.08, -3.846], [-9.616, 2.72, -3.846], [-5.77, 2.72, -3.846], [-1.923, 2.72, -3.846], [-9.616, 1.36, -1.923], [-5.77, 1.36, -1.923], [-1.923, 1.36, -1.923], [-7.693, 0.0, -1.923], [-3.846, 0.0, -1.923], [0.0, 0.0, -1.923], [-7.693, 4.08, 0.0], [-3.846, 4.08, 0.0], [0.0, 4.08, 0.0], [-5.77, 2.72, 0.0], [-1.923, 2.72, 0.0], [-9.616, 2.72, 0.0], [-5.77, 1.36, 1.923], [-1.923, 1.36, 1.923], [-9.616, 1.36, 1.923], [-3.846, 0.0, 1.923], [0.0, 0.0, 1.923], [-7.693, 0.0, 1.923], [-3.846, 4.08, 3.846], [0.0, 4.08, 3.846], [-7.693, 4.08, 3.846], [-1.923, 2.72, 3.846], [-9.616, 2.72, 3.846], [-5.77, 2.72, 3.846], [-1.916, 1.366, 5.774], [-9.615, 1.36, 5.769], [-5.768, 1.346, 5.764], [0.002, 0.014, 5.763], [-7.685, -0.007, 5.774], [-3.847, -0.0, 5.768], [-3.849, 4.045, 7.668], [-9.616, 2.752, 7.671], [-7.68, 4.043, 7.682], [-1.913, 2.756, 7.681], [0.007, 4.128, 7.708], [-5.762, 2.668, 7.71], [-9.482, 1.436, 9.587], [-3.716, 5.357, 9.586], [-11.494, 0.057, 9.639], [-7.716, 5.317, 9.639], [-5.722, 1.299, 9.641], [-1.951, 1.478, 9.635], [-11.519, 1.933, 11.458], [-5.756, 4.843, 11.462], [-8.895, 2.181, 11.779], [-3.124, 4.592, 11.773], [-2.744, 2.126, 11.794], [-8.52, 4.661, 11.8], [-11.473, 4.663, 11.824], [-5.697, 2.112, 11.834], [-1.409, 0.671, 13.45], [-7.181, 0.677, 13.452], [-4.393, 3.413, 13.6], [-10.165, 3.366, 13.598], [-4.262, 0.69, 13.574], [-1.47, 3.413, 13.623], [-7.24, 3.378, 13.624], [-10.049, 0.645, 13.573], [-2.878, 2.031, 15.55], [-5.776, 2.026, 15.554], [-2.872, 4.761, 15.554], [-11.546, 4.755, 15.556], [-8.642, 2.019, 15.551], [-8.648, 4.751, 15.553], [-5.776, 4.76, 15.56], [-11.545, 2.023, 15.562], [-7.215, 3.39, 17.432], [-4.32, 0.675, 17.424], [-1.451, 3.395, 17.423], [-10.089, 0.664, 17.414], [-7.21, 0.67, 17.624], [-4.329, 3.395, 17.619], [-1.437, 0.674, 17.625], [-10.097, 3.387, 17.62], [-5.764, 2.034, 19.496], [-2.881, 4.752, 19.492], [-11.534, 2.032, 19.493], [-8.653, 4.752, 19.496], [-8.648, 2.037, 19.69], [-5.766, 4.754, 19.692], [-2.88, 2.029, 19.686], [-11.539, 4.75, 19.686], [-7.207, 0.674, 21.569], [-4.324, 3.396, 21.57], [-1.436, 0.671, 21.574], [-10.09, 3.39, 21.569], [-10.09, 0.67, 21.57], [-7.208, 3.394, 21.581], [-4.322, 0.676, 21.57], [-1.436, 3.391, 21.571]]}}, {"contact_face": "(021)", "contact_strains_percent": [3.9, -5.2], "area_angstrom2": 83.7, "formula": "Al39Si100Ti27", "electron_barrier_eV": 0.4, "hole_barrier_eV": 0.72, "interface_energy_J_per_m2": 0.99, "rough_electron_barriers_at_the_semiconductors_upper_and_lower_faces_from_the_field_in_its_middle_eV": [0.47, 0.33], "depth_of_the_deepest_atom_whose_bonding_differs_from_the_bulks_angstrom": 4.0, "k_mesh": [4, 4, 1], "largest_force_eV_per_angstrom": 0.079, "relaxation_settled": true, "thickest_mixed_layer_angstrom": 1.6, "contact_atoms": 66, "contact_atoms_over_3.6_angstrom_from_the_semiconductors": 35, "structure_from_the_learned_potential": {"lattice_angstrom": [[-7.693, 0.0, 0.0], [-3.846, -10.879, 0.0], [1.465, -1.469, 35.852]], "species": ["Al", "Al", "Al", "Al", "Al", "Al", "Al", "Al", "Al", "Ti", "Ti", "Ti", "Al", "Al", "Al", "Ti", "Ti", "Ti", "Si", "Si", "Si", "Si", "Si", "Si", "Si", "Ti", "Si", "Si", "Si", "Si", "Si", "Si", "Si", "Si", "Si", "Si", "Si", "Si", "Si", "Si", "Si", "Si", "Si", "Si", "Si", "Si", "Si", "Si", "Si", "Si", "Si", "Si", "Si", "Si", "Si", "Si", "Si", "Si", "Si", "Si", "Si", "Si", "Si", "Si", "Si", "Si", "Si", "Si", "Si", "Si", "Si", "Si", "Si", "Si", "Si", "Si", "Si", "Si", "Si", "Si", "Si", "Si", "Si", "Si", "Si", "Si", "Si", "Si", "Si", "Si", "Si", "Si", "Si", "Si", "Si", "Si", "Si", "Si", "Si", "Si", "Si", "Si", "Si", "Si", "Si", "Si", "Si", "Si", "Si", "Si", "Si", "Ti", "Si", "Si", "Si", "Ti", "Si", "Si", "Si", "Si", "Si", "Ti", "Ti", "Ti", "Al", "Al", "Al", "Ti", "Ti", "Ti", "Al", "Al", "Al", "Al", "Al", "Al", "Al", "Al", "Al", "Ti", "Ti", "Ti", "Al", "Al", "Al", "Ti", "Ti", "Ti", "Al", "Al", "Al", "Al", "Al", "Al", "Al", "Al", "Al", "Ti", "Ti", "Ti", "Al", "Al", "Al", "Ti", "Ti", "Ti"], "cartesian_positions_angstrom": [[-10.135, -7.08, -14.509], [-3.711, -3.422, -14.494], [-8.831, -10.71, -14.469], [-7.357, -6.338, -14.05], [-8.576, -2.717, -14.026], [-6.058, -9.975, -13.908], [-3.299, -9.28, -13.394], [-5.838, -2.04, -13.407], [-4.578, -5.645, -13.392], [-1.857, -4.918, -13.053], [-8.246, -8.582, -12.968], [-3.035, -1.364, -12.836], [-6.912, -4.315, -12.314], [-5.77, -7.765, -12.153], [-0.599, -0.564, -12.103], [-3.13, -7.253, -11.613], [-9.518, -10.776, -11.594], [-4.172, -3.594, -11.59], [-8.289, -6.456, -11.535], [-1.389, -2.928, -11.433], [-6.912, -10.176, -11.297], [-6.432, -2.207, -10.834], [-4.028, -1.314, -10.244], [-5.092, -8.926, -9.975], [-10.139, -8.974, -9.826], [-7.722, -8.224, -9.884], [-3.814, -5.545, -9.746], [-7.604, -0.016, -9.696], [-5.791, -4.125, -9.517], [-1.961, -4.086, -9.481], [-7.731, -5.461, -9.486], [-3.824, -1.432, -7.832], [-5.717, -8.143, -7.761], [-7.663, -1.333, -7.717], [-3.849, -6.681, -7.679], [-9.66, -8.146, -7.678], [-5.761, -2.736, -7.627], [-1.886, -2.696, -7.627], [-7.688, -6.837, -7.602], [-9.611, -9.533, -5.775], [-5.766, -9.524, -5.818], [-5.767, -4.083, -5.726], [-1.919, -4.075, -5.743], [-7.69, -5.427, -5.724], [-3.847, -5.408, -5.729], [-3.844, -0.015, -5.877], [0.003, 0.003, -5.779], [-7.693, -6.8, -3.846], [-3.846, -6.8, -3.846], [-3.846, -1.36, -3.846], [-7.693, -1.36, -3.846], [-5.77, -2.72, -3.846], [-1.923, -2.72, -3.846], [-5.77, -8.159, -3.846], [-9.616, -8.159, -3.846], [-5.77, -4.08, -1.923], [-1.923, -4.08, -1.923], [-5.77, -9.519, -1.923], [-9.616, -9.519, -1.923], [-3.846, 0.0, -1.923], [0.0, 0.0, -1.923], [-3.846, -5.44, -1.923], [-7.693, -5.44, -1.923], [-3.846, -1.36, 0.0], [-7.693, -1.36, 0.0], [-3.846, -6.8, 0.0], [-7.693, -6.8, 0.0], [-5.77, -8.159, 0.0], [-9.616, -8.159, 0.0], [-1.923, -2.72, 0.0], [-5.77, -2.72, 0.0], [-5.77, -9.519, 1.923], [-9.616, -9.519, 1.923], [-1.923, -4.08, 1.923], [-5.77, -4.08, 1.923], [-3.846, -5.44, 1.923], [-7.693, -5.44, 1.923], [0.0, 0.0, 1.923], [-3.846, 0.0, 1.923], [-3.846, -6.8, 3.846], [-7.693, -6.8, 3.846], [-7.693, -1.36, 3.846], [-3.846, -1.36, 3.846], [-1.923, -2.72, 3.846], [-5.77, -2.72, 3.846], [-9.616, -8.159, 3.846], [-5.77, -8.159, 3.846], [-1.936, -4.088, 5.77], [-5.756, -4.111, 5.743], [-9.615, -9.51, 5.781], [-5.783, -9.499, 5.816], [-0.005, 0.03, 5.731], [-3.856, 0.01, 5.791], [-7.698, -5.456, 5.789], [-3.841, -5.471, 5.773], [-7.694, -1.373, 7.588], [-5.752, -2.693, 7.61], [-1.958, -2.655, 7.642], [-3.847, -6.85, 7.695], [-7.706, -6.829, 7.719], [-9.616, -8.205, 7.761], [-5.779, -8.193, 7.821], [-3.861, -1.279, 7.775], [-5.749, -4.122, 9.459], [-1.99, -3.997, 9.546], [-7.672, -0.052, 9.496], [-7.778, -5.393, 9.589], [-3.828, -5.476, 9.597], [-9.661, -9.482, 9.78], [-5.746, -9.553, 9.822], [-3.889, 0.001, 9.819], [-3.199, -7.458, 11.168], [-7.707, -1.535, 11.311], [-5.838, -2.886, 11.431], [-8.26, -6.691, 11.504], [-5.783, -5.702, 11.56], [-2.104, -2.792, 11.543], [-4.083, -1.242, 11.915], [-4.625, -9.401, 12.016], [-9.207, -8.883, 12.395], [-3.185, -5.178, 12.594], [-6.698, -8.185, 12.857], [-8.002, -4.353, 12.881], [-1.635, -0.74, 13.03], [-6.692, -0.169, 13.334], [-4.268, -7.304, 13.572], [-5.305, -3.925, 13.592], [-9.251, -6.707, 14.038], [-7.986, -10.391, 14.042], [-2.714, -3.132, 14.144], [-6.484, -6.023, 14.588], [-7.751, -2.37, 14.712], [-5.215, -9.616, 14.728], [-4.994, -1.726, 15.142], [-10.117, -8.94, 15.143], [-3.668, -5.327, 15.279], [-7.376, -8.237, 15.683], [-8.604, -4.626, 15.71], [-2.252, -0.98, 15.737], [-7.183, -0.276, 16.203], [-4.609, -7.55, 16.266], [-5.886, -3.92, 16.263], [-8.427, -10.484, 16.826], [-9.679, -6.872, 16.849], [-3.286, -3.22, 16.875], [-5.831, -9.789, 17.501], [-7.089, -6.162, 17.477], [-8.388, -2.526, 17.497], [-10.758, -9.1, 18.01], [-4.342, -5.467, 18.027], [-5.639, -1.822, 18.003], [-2.879, -1.136, 18.538], [-8.009, -8.398, 18.514], [-9.279, -4.763, 18.532], [-7.801, -0.423, 19.076], [-5.23, -7.691, 19.057], [-6.517, -4.032, 19.057], [-8.905, -10.62, 19.597], [-10.182, -6.992, 19.605], [-3.765, -3.354, 19.591], [-6.3, -9.941, 20.201], [-7.575, -6.294, 20.162], [-1.168, -2.655, 20.23], [-3.717, -9.236, 20.89], [-4.975, -5.591, 20.807], [-6.268, -1.954, 20.884]]}, "structure_relaxed_in_r2scan": {"lattice_angstrom": [[-7.693, 0.0, 0.0], [-3.846, -10.879, 0.0], [1.477, -1.471, 35.863]], "species": ["Al", "Al", "Al", "Al", "Al", "Al", "Al", "Al", "Al", "Ti", "Ti", "Ti", "Al", "Al", "Al", "Ti", "Ti", "Ti", "Si", "Si", "Si", "Si", "Si", "Si", "Si", "Ti", "Si", "Si", "Si", "Si", "Si", "Si", "Si", "Si", "Si", "Si", "Si", "Si", "Si", "Si", "Si", "Si", "Si", "Si", "Si", "Si", "Si", "Si", "Si", "Si", "Si", "Si", "Si", "Si", "Si", "Si", "Si", "Si", "Si", "Si", "Si", "Si", "Si", "Si", "Si", "Si", "Si", "Si", "Si", "Si", "Si", "Si", "Si", "Si", "Si", "Si", "Si", "Si", "Si", "Si", "Si", "Si", "Si", "Si", "Si", "Si", "Si", "Si", "Si", "Si", "Si", "Si", "Si", "Si", "Si", "Si", "Si", "Si", "Si", "Si", "Si", "Si", "Si", "Si", "Si", "Si", "Si", "Si", "Si", "Si", "Si", "Ti", "Si", "Si", "Si", "Ti", "Si", "Si", "Si", "Si", "Si", "Ti", "Ti", "Ti", "Al", "Al", "Al", "Ti", "Ti", "Ti", "Al", "Al", "Al", "Al", "Al", "Al", "Al", "Al", "Al", "Ti", "Ti", "Ti", "Al", "Al", "Al", "Ti", "Ti", "Ti", "Al", "Al", "Al", "Al", "Al", "Al", "Al", "Al", "Al", "Ti", "Ti", "Ti", "Al", "Al", "Al", "Ti", "Ti", "Ti"], "cartesian_positions_angstrom": [[-10.142, -7.075, -14.505], [-3.732, -3.426, -14.496], [-8.821, -10.716, -14.469], [-7.358, -6.328, -14.067], [-8.569, -2.707, -14.037], [-6.042, -9.974, -13.909], [-3.292, -9.283, -13.404], [-5.827, -2.043, -13.39], [-4.592, -5.638, -13.392], [-1.856, -4.904, -13.069], [-8.238, -8.56, -12.996], [-3.018, -1.365, -12.867], [-6.911, -4.304, -12.31], [-5.802, -7.744, -12.164], [-0.577, -0.546, -12.138], [-3.155, -7.271, -11.612], [-9.51, -10.761, -11.597], [-4.102, -3.634, -11.558], [-8.342, -6.455, -11.548], [-1.397, -2.897, -11.44], [-6.928, -10.173, -11.34], [-6.393, -2.226, -10.811], [-4.004, -1.339, -10.284], [-5.062, -8.969, -10.039], [-10.134, -8.979, -9.811], [-7.743, -8.227, -9.934], [-3.801, -5.578, -9.738], [-7.556, -0.073, -9.713], [-5.795, -4.136, -9.498], [-1.953, -4.091, -9.477], [-7.728, -5.48, -9.488], [-3.825, -1.411, -7.85], [-5.728, -8.158, -7.79], [-7.663, -1.348, -7.702], [-3.859, -6.696, -7.673], [-9.678, -8.164, -7.654], [-5.761, -2.732, -7.618], [-1.895, -2.699, -7.626], [-7.698, -6.848, -7.588], [-9.614, -9.539, -5.762], [-5.775, -9.514, -5.829], [-5.764, -4.08, -5.726], [-1.922, -4.072, -5.745], [-7.692, -5.417, -5.725], [-3.849, -5.414, -5.731], [-3.847, -0.018, -5.873], [-0.007, 0.006, -5.777], [-7.693, -6.8, -3.846], [-3.846, -6.8, -3.846], [-3.846, -1.36, -3.846], [-7.693, -1.36, -3.846], [-5.77, -2.72, -3.846], [-1.923, -2.72, -3.846], [-5.77, -8.159, -3.846], [-9.616, -8.159, -3.846], [-5.77, -4.08, -1.923], [-1.923, -4.08, -1.923], [-5.77, -9.519, -1.923], [-9.616, -9.519, -1.923], [-3.846, 0.0, -1.923], [0.0, 0.0, -1.923], [-3.846, -5.44, -1.923], [-7.693, -5.44, -1.923], [-3.846, -1.36, 0.0], [-7.693, -1.36, 0.0], [-3.846, -6.8, 0.0], [-7.693, -6.8, 0.0], [-5.77, -8.159, 0.0], [-9.616, -8.159, 0.0], [-1.923, -2.72, 0.0], [-5.77, -2.72, 0.0], [-5.77, -9.519, 1.923], [-9.616, -9.519, 1.923], [-1.923, -4.08, 1.923], [-5.77, -4.08, 1.923], [-3.846, -5.44, 1.923], [-7.693, -5.44, 1.923], [0.0, 0.0, 1.923], [-3.846, 0.0, 1.923], [-3.846, -6.8, 3.846], [-7.693, -6.8, 3.846], [-7.693, -1.36, 3.846], [-3.846, -1.36, 3.846], [-1.923, -2.72, 3.846], [-5.77, -2.72, 3.846], [-9.616, -8.159, 3.846], [-5.77, -8.159, 3.846], [-1.943, -4.084, 5.767], [-5.762, -4.102, 5.745], [-9.609, -9.505, 5.781], [-5.782, -9.495, 5.817], [-0.002, 0.032, 5.731], [-3.853, 0.011, 5.786], [-7.701, -5.448, 5.787], [-3.848, -5.464, 5.765], [-7.707, -1.377, 7.59], [-5.76, -2.688, 7.614], [-1.974, -2.655, 7.641], [-3.844, -6.832, 7.685], [-7.702, -6.809, 7.72], [-9.611, -8.189, 7.749], [-5.774, -8.18, 7.813], [-3.871, -1.265, 7.779], [-5.736, -4.116, 9.462], [-1.995, -4.003, 9.539], [-7.677, -0.039, 9.484], [-7.786, -5.406, 9.618], [-3.83, -5.484, 9.608], [-9.679, -9.462, 9.766], [-5.732, -9.512, 9.832], [-3.897, 0.035, 9.817], [-3.114, -7.484, 11.166], [-7.715, -1.516, 11.306], [-5.825, -2.87, 11.431], [-8.226, -6.757, 11.498], [-5.806, -5.716, 11.58], [-2.116, -2.793, 11.549], [-4.069, -1.221, 11.905], [-4.551, -9.408, 12.06], [-9.2, -8.898, 12.421], [-3.213, -5.179, 12.599], [-6.674, -8.231, 12.852], [-8.019, -4.368, 12.888], [-1.648, -0.751, 13.05], [-6.687, -0.205, 13.378], [-4.274, -7.298, 13.577], [-5.305, -3.928, 13.59], [-9.256, -6.706, 14.017], [-7.988, -10.413, 14.041], [-2.711, -3.152, 14.183], [-6.486, -6.033, 14.579], [-7.756, -2.384, 14.734], [-5.21, -9.624, 14.742], [-5.003, -1.736, 15.155], [-10.133, -8.943, 15.14], [-3.674, -5.331, 15.297], [-7.377, -8.245, 15.683], [-8.603, -4.644, 15.716], [-2.259, -0.989, 15.747], [-7.2, -0.275, 16.221], [-4.615, -7.554, 16.264], [-5.9, -3.93, 16.265], [-8.428, -10.478, 16.847], [-9.677, -6.882, 16.853], [-3.301, -3.22, 16.892], [-5.817, -9.793, 17.518], [-7.082, -6.161, 17.491], [-8.391, -2.53, 17.493], [-10.752, -9.099, 18.021], [-4.336, -5.472, 18.03], [-5.633, -1.827, 18.011], [-2.875, -1.135, 18.552], [-8.001, -8.399, 18.527], [-9.284, -4.765, 18.536], [-7.796, -0.42, 19.083], [-5.221, -7.689, 19.062], [-6.523, -4.028, 19.056], [-8.889, -10.62, 19.622], [-10.174, -6.994, 19.624], [-3.773, -3.354, 19.597], [-6.28, -9.939, 20.205], [-7.574, -6.283, 20.161], [-1.162, -2.655, 20.231], [-3.694, -9.234, 20.9], [-4.988, -5.578, 20.8], [-6.25, -1.954, 20.881]]}}], "notes_on_the_results": {"notes": ["in 1 of its 2 cells the two crystals have mixed, so the interface isn't abrupt: the barrier there is that of the mixed layer found, and not of the contact's own crystal and face, and the interface energy includes the heat of that reaction, as far as this thin cell and short search let it go", "the search could add or remove atoms at the chemical potentials given, as if from a reservoir, and the interface energy includes what that gained; had the two crystals been their only source, with pure elements left over, the same cells would give 1.42 J/m², or less if those elements reacted in turn"]}, "run_times": ["structure search with the learned potential PET-MAD, 2 runs (138 to 166 atoms): 705 to 1,293 s each on 16 vCPUs (AMD EPYC).", "r²SCAN relaxation in our DFT code, 2 runs (138 to 166 atoms): 116 to 118 s each on 16 vCPUs (AMD EPYC).", "r²SCAN single point in our DFT code (138 atoms): 403 s on 16 vCPUs (Intel Xeon).", "r²SCAN single point in our DFT code (166 atoms): 113 s on 16 vCPUs (AMD EPYC)."]}